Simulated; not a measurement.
{"formula": "SiAsTe3", "space_group": "R-3", "property": "point defect", "of": {"defect": "Sb on Te's site"}, "method": {"name": "r²SCAN+rVV10 supercell at one k-point, searched from several starting structures in PBEsol, corrected for its size, and set against HSE06's band edges", "program": "VASP 6.6.1, with our DFT code for the band edges and the permittivity, and pydefect 0.10.1 for the correction", "known_error": "Twenty-four acceptors' levels were 0.26 eV from measured ones on average, and mostly too deep; formation energies were 0.5 eV off for Schottky and Frenkel pairs, nearly all in halides, and a like calculation of neutral oxygen vacancies was 0.8 eV off."}, "notes": ["Charges from +1 to −1 were calculated, in a supercell of 50 atoms whose images lie 10.7 Å apart. There, at one mean-value k-point, away from Γ, VASP relaxed eight defect structures with PBEsol, and then, with r²SCAN+rVV10, the best at each charge that the defect held. A relaxation stops, often at its first step in the second functional, once it is predicted to gain under 4 meV more in the first or 8 meV in the second, and that gain is counted. One that runs out of steps may have up to 50 meV left. The size correction (after Kumagai and Oba) uses a static permittivity of 12 to 66 by axis.", "Only the nearest neighbours are listed, so longer bonds may be left out.", "The remaining notes are on the crystal's structure and ground state.", "Without spin–orbit coupling, a narrow gap in r²SCAN+rVV10 of a compound of Sb, Te, Hg or Tl can be too wide as well as too narrow.", "With spin–orbit coupling a gap in r²SCAN+rVV10 is usually too narrow, so it needn't be nearer the real one than the gap without."], "structure": {"cell": {"a": 6.964, "c": 21.235}, "sites": [["Si", "6c", 0, 0, 0.0537], ["As", "6c", 0, 0, 0.3317], ["Te", "18f", 0.0026, 0.3488, 0.9127]], "relaxed_in": "r²SCAN+rVV10", "starting_structure": "a guess, made by putting other elements into another crystal's structure, and relaxing or resizing it with learned potentials"}, "values": {"host_band_gap_eV": 1.03, "stable_charges": [0, -1], "transition_levels": [{"charges": "0/-1", "above_valence_band_eV": 0.01, "below_conduction_band_eV": 1.02, "kind": "shallow acceptor"}], "formation_energy_with_fermi_level_at_valence_band_top_eV": {"0": 1.08, "-1": 1.08}, "formation_energy_with_fermi_level_in_mid_gap_eV": 0.57, "growth_for_these_energies": {"favours_the_defect": "most", "chemical_potentials_from_elements_at_0_K_eV": {"Sb": -0.44, "Te": 0.0}, "in_equilibrium_with": ["elemental Te", "solid SiTe₂ (structure by analogy)", "solid SbSiTe₃ from OQMD"]}}, "ground_state": {"method": "r²SCAN+rVV10", "program": "our DFT code", "energy_above_hull_meV_per_atom": 2, "magnetic_order": "none"}, "notes_on_the_results": {"notes": ["Aligned by the mean electrostatic potential, HSE06's valence-band top lies 0.15 eV below r²SCAN+rVV10's, and its conduction-band bottom 0.11 eV above r²SCAN+rVV10's, whose gap is 0.77 eV with the supercell's settings. These values leave out spin–orbit coupling, which narrows the ground state's gap by 0.11 eV. Unless it is said below, a deep level stays put while those edges move, so its depth changes by that edge's shift.", "The level (0/−1) is shallow: no deeper state of its hole was found by a search that began in PBEsol, and a hydrogen-like model with a calculated band mass of 0.49 free-electron masses binds it by under 0.01 eV.", "At a charge of −1, it has 1 Si at 2.59 Å and 2 As at 2.74 Å, where Te had 1 Si at 2.52 Å and 2 As at 2.90 to 2.97 Å.", "These energies put the crystal 2 meV per atom above its competing phases of other formulas, which is within the functional's error, so it is taken as level with them, which narrows the chemical potentials' range or fixes them."]}, "run_times": {"this_property": ["Our DFT code, r²SCAN single point, 2 runs (10 atoms): 8 s (50 k-points) and 16 s (162 k-points) on 4 vCPUs (AMD EPYC).", "Our DFT code, r²SCAN single point with band energies, 2 runs (10 atoms, 98 k-points): 9 s (bands at 89 k-points) and 10 s (bands at 67 k-points) on 16 vCPUs (AMD EPYC).", "Our DFT code, r²SCAN single point with band energies, 3 runs (10 atoms): from 6 s (81 k-points, bands at 4 k-points) to 18 s (98 k-points, bands at 45 k-points) on 4 vCPUs (AMD EPYC), summing to 37 s.", "Our DFT code, HSE06 single point with band energies (10 atoms, 4×4×4 k-mesh, bands at 2 k-points): 3.4 min on 16 vCPUs (Intel Xeon).", "Our DFT code, r²SCAN DFPT Γ-point phonons, permittivity and Born charges with their ground state (10 atoms, 98 k-points, further k-points of its own for the field's response): 1.9 min on 16 vCPUs (AMD EPYC).", "pydefect, finite-size charge corrections, 7 runs: 3 to 4 s each on 4 vCPUs (AMD EPYC), summing to 25 s.", "Its runs, timed or not, include those on the perfect crystal, and any on an element, but not those behind its hull of competing phases."]}}